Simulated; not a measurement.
{"subject": "HfS₂ with V on 11.1% of the Hf sites (1.7×10²¹ cm⁻³)", "series": ["Dopants on 11.1% of the Hf sites of HfS₂ (1.7×10²¹ cm⁻³)", "V on Hf in HfS₂"], "host": {"name": "HfS₂", "space_group": "P-3m1", "conventional_vectors_ang": {"a": [1.815, -3.144, 0.0], "b": [1.815, 3.144, 0.0], "c": [0.0, 0.0, 5.88]}, "about": "Its lattice was relaxed beforehand in our DFT code, with r²SCAN+rVV10. It's the bulk layered crystal, and not a monolayer. Where the cell has several layers, only one holds a dopant.", "conduction_edge_at": "L", "valence_edge_at": "a point 0.17 Å⁻¹ from Γ"}, "cell": {"about": "One neutral dopant in a periodic cell with the undoped lattice, so the dopants form an ordered array, all of them substitutional, with no pairs, clusters or compensating defects. It doesn't show whether so much can be dissolved, or how much of it would be active in a real sample. In particular, one neutral dopant can't form a negative DX centre by taking another's electron.", "formula": "Hf8S18V", "nearest_dopants_apart_ang": 8.6, "vectors_ang": [[0.0, 6.288, 5.88], [5.446, 3.144, -5.88], [-5.446, 3.144, -5.88]]}, "structure": {"method": "r²SCAN+rVV10 in VASP 6.6.1 (our patched build), on a k-mesh of 3×3×3, through Γ, with our own optimiser. PBEsol first relaxed 6 starts with no symmetry in a cell of 72 atoms: the dopant on its site, with its neighbours moved out or in, with a bond broken in either of two ways, and shaken. r²SCAN+rVV10 then relaxed the lowest few there, each with the symmetry that it nearly had, and the best once more with no symmetry and a bond stretched. The lowest, and up to three others that might be lower at this concentration, were then relaxed in this cell. A form with less symmetry is taken only if it's lower by about 0.03 eV. In r²SCAN+rVV10, a dopant whose valence differs from the replaced atom's began with a moment, and unless one is given lost it, or was lower without it. A hybrid's own relaxation, which wasn't run, might trap a carrier that this leaves free.", "site": "Hf site, beside 6 S", "point_group": "-3m", "keeps_the_site's_symmetry": true, "dopant's_move_ang": 0.0, "bonds_ang": ["S 2.440", "S 2.440", "S 2.440", "S 2.440", "S 2.440", "S 2.440"], "moment_bohr_magnetons": 1.0, "the_replaced_atom's_bonds_ang": ["S 2.539", "S 2.539", "S 2.539", "S 2.539", "S 2.539", "S 2.539"], "atoms_near_the_dopant_ang": ["V 0.000 0.000 0.000", "S 0.000 2.003 1.394", "S 0.000 -2.003 -1.394", "S -1.734 1.001 -1.394", "S 1.735 1.001 -1.394", "S 1.735 -1.001 1.394", "S -1.735 -1.001 1.394", "Hf 3.599 0.000 0.000", "Hf -3.599 0.000 0.000", "Hf -1.800 3.117 0.000", "Hf 1.800 3.117 0.000", "Hf 1.800 -3.117 0.000", "Hf -1.800 -3.117 0.000"]}, "lattice_strain": {"method": "r²SCAN+rVV10 in VASP 6.6.1 (our patched build): the doped cell's stress, less the undoped cell's and corrected for the plane waves' cutoff and the forces left on its atoms, over the host's stiffness. This is the strain that would free the cell, to first order, averaged over the dopant's orientations. It includes the free carriers' own effect. The bands below are at the undoped lattice, and the gap's further change is the undoped host's under this strain, in r²SCAN+rVV10.", "known_error": "Against measured lattices, for 17 dopants in Si, Ge, diamond, GaAs, GaSb and two oxides, the median error in the strain over the dopants' density was 0.25 Å³, or 9%, with every sign right, which passed our check. In those oxides, Nb's in SrTiO₃ was 1% too large, and Sn's in In₂O₃ 37% too small. It has no layered host.", "mean_linear_strain_percent": -0.667, "by_axis_percent": {"across c": -0.804}, "linear_strain_over_the_dopants'_density_ang3": -4.03, "gap's_further_change_eV": -0.073}, "bands": {"method": "Each method is a self-consistent run in VASP 6.6.1 (our patched build) on the structure above, with a Gaussian smearing of 0.08 eV and no spin–orbit coupling. Our own script unfolds its orbitals by projecting them on the host's Bloch states. A doped cell's band edge is where most of the weight of the host's edge state has gone, so the dopant's own states may lie in the gap beyond it. Where the dopant splits degenerate states, an edge or valley is the mean of those that fold onto one k-point of the cell. Changes are from the same cell with no dopant, and an edge's own shift is against the mean potential at the cores of the host's atoms beyond the dopant's neighbours. A share on an atom is that of the weight within all the atoms' spheres. Carriers count as free where over half of their orbital (or 35%, if that gives a whole number of them) lies on the host's few states nearest the edge, or nearly all on its nearest dozen, and the edge itself holds some. Two filled orbitals that share one such state evenly count as one. The plane waves reach 330 eV, with the PAW files Hf_pv, S_GW and V_sv. Levels are from the doped cell's valence edge, and their ranges are over the k-points that were run. The dopant's own are the states with over a quarter of their weight on it, within the energies that were looked at. For these levels, an edge that isn't well defined is taken as the undoped cell's, aligned by the potential at the cores, or, in a cell with no free carriers or partly filled band, as its lowest empty level, if that is higher.", "known_error": "Which of a dopant's carriers are bound, and its own levels, weren't checked against measurements, and one dopant in a cell can't be a mixture of charge states. Mo on 6.25% of In₂O₃'s In sites has no free electrons here in HSE06, though measured Mo-doped films have 2 to 5×10²⁰ cm⁻³. In our tests on F in ZnO and Al in Si, a cutoff of 620 eV with finer grids moved the meta-GGAs' change of gap, Fermi level and mass by at most 1%. For Al in 54 atoms of Si, a finer k-mesh moved HSE06's by 3%, 1% and under 1%. The array's shape matters. For 147 dopants in two shapes of cell, scaled to one concentration, r²SCAN's change of gap differed by a median of 0.012 eV (28% of it), and for one in ten by over 0.04 eV, or more than its own size. ", "HSE06, a screened hybrid": {"k_mesh": "2×2×2, shifted off Γ", "spin": "It was started with a moment, and the array's moments are all parallel. An edge's level is the two spins' mean.", "outcome": "It gives no free carriers.", "moment_bohr_magnetons": {"cell": 1.0, "in_the_dopant's_sphere": 1.14, "in_its_neighbours'": -0.14}, "undoped_gap_eV": 1.851, "conduction_edge": {"note": "It isn't well defined, since the dopant spreads its weight over levels that lie well apart.", "split_in_the_majority_spin_between": [{"shift_eV": -1.198, "weight_percent": 18}, {"shift_eV": -0.489, "weight_percent": 12}, {"shift_eV": 0.264, "weight_percent": 64}]}, "valence_edge": {"shift_eV": 0.037, "weight_kept_percent": 99, "on_the_dopant_percent": 0.4, "minority_spin_over_majority_eV": -0.024}, "gap_between_the_cell's_filled_and_empty_bands_at_the_k_points_run_eV": 0.555, "conduction_band_at_the_level_that_one_electron_for_each_dopant_would_reach": {"slope_over_the_undoped_band's": 0.84, "at_each_pair_of_k_points": [0.85, 0.83, 0.86, 0.83], "with_only_the_seven_nearest_put_down_to_the_array": 0.78, "with_the_array's_own_slowing": 0.67, "weight_kept_percent": 63, "on_the_dopant_percent": 33.0, "mostly_in_its_shell": "d", "on_the_replaced_atom_when_undoped_percent": 8.3}, "impurity_bands_in_the_gap": [{"spin": "majority", "range_eV": [0.83], "filled_percent": 0, "on_the_dopant_percent": 75, "on_its_neighbours_percent": 13, "can_hold_electrons": 1}, {"spin": "majority", "mean_eV": 1.28, "range_eV": [1.17, 1.34], "filled_percent": 0, "on_the_dopant_percent": 77, "on_its_neighbours_percent": 9, "can_hold_electrons": 1}, {"spin": "minority", "mean_eV": 1.74, "range_eV": [1.65, 1.87], "filled_percent": 0, "on_the_dopant_percent": 52, "on_its_neighbours_percent": 8, "can_hold_electrons": 1}], "dopant's_own_levels": [{"shell": "d", "lies": "in the valence band", "spin": "majority", "range_eV": [-0.6], "on_the_dopant_percent": 35}, {"shell": "d", "lies": "in the gap", "spin": "majority", "filled_percent": 0, "on_the_dopant_percent": 75}, {"shell": "d", "lies": "in the gap", "spin": "majority", "mean_eV": 1.28, "range_eV": [1.2, 1.3], "filled_percent": 0, "on_the_dopant_percent": 77}, {"shell": "d", "lies": "in the gap", "spin": "minority", "mean_eV": 1.76, "filled_percent": 0, "on_the_dopant_percent": 54}, {"shell": "d", "lies": "in the conduction band", "spin": "minority", "filled_percent": 0, "on_the_dopant_percent": 63}, {"shell": "d", "lies": "in the conduction band", "spin": "minority", "filled_percent": 0, "on_the_dopant_percent": 39}, {"shell": "d", "lies": "in the conduction band", "spin": "majority", "filled_percent": 0, "on_the_dopant_percent": 41}, {"shell": "d", "lies": "in the conduction band", "spin": "minority", "mean_eV": 3.44, "filled_percent": 0, "on_the_dopant_percent": 45}], "energies_looked_at_eV": [-0.9, 4.6]}, "r²SCAN, a meta-GGA": {"k_mesh": "6×6×6, shifted off Γ", "spin": "It was started with a moment, and the array's moments are all parallel. An edge's level is the two spins' mean.", "moment_bohr_magnetons": {"cell": 1.01, "in_the_dopant's_sphere": 1.22, "in_its_neighbours'": -0.17}, "undoped_gap_eV": 1.388, "conduction_edge": {"shift_eV": 0.033, "weight_kept_percent": 60, "on_the_dopant_percent": 32.0, "split_in_the_minority_spin_between": [{"shift_eV": -0.151, "weight_percent": 60}, {"shift_eV": 0.226, "weight_percent": 34}], "minority_spin_over_majority_eV": -0.37}, "valence_edge": {"note": "It isn't well defined, since the dopant spreads its weight over levels that lie well apart."}, "energies_looked_at_eV": [-1.2, 3.9]}, "TASK, a meta-GGA made for band gaps": {"k_mesh": "6×6×6, shifted off Γ", "spin": "It was started with a moment, and the array's moments are all parallel. An edge's level is the two spins' mean.", "moment_bohr_magnetons": {"cell": 1.0, "in_the_dopant's_sphere": 1.38, "in_its_neighbours'": -0.3}, "undoped_gap_eV": 1.941, "gap_change_eV": -0.041, "conduction_edge": {"shift_eV": 0.004, "weight_kept_percent": 59, "on_the_dopant_percent": 38.0, "split_in_the_minority_spin_between": [{"shift_eV": -0.166, "weight_percent": 59}, {"shift_eV": 0.2, "weight_percent": 28}, {"shift_eV": 0.465, "weight_percent": 10}], "minority_spin_over_majority_eV": -0.34}, "valence_edge": {"shift_eV": 0.045, "weight_kept_percent": 96, "minority_spin_over_majority_eV": -0.041}, "energies_looked_at_eV": [-1.0, 4.5]}, "LAK, a meta-GGA made for gaps and bonding": {"k_mesh": "6×6×6, shifted off Γ", "spin": "It was started with a moment, and the array's moments are all parallel. An edge's level is the two spins' mean.", "moment_bohr_magnetons": {"cell": 1.01, "in_the_dopant's_sphere": 1.21, "in_its_neighbours'": -0.17}, "undoped_gap_eV": 1.619, "conduction_edge": {"shift_eV": 0.01, "weight_kept_percent": 55, "on_the_dopant_percent": 35.0, "split_in_the_minority_spin_between": [{"shift_eV": -0.192, "weight_percent": 55}, {"shift_eV": 0.179, "weight_percent": 35}, {"shift_eV": 0.468, "weight_percent": 8}], "minority_spin_over_majority_eV": -0.403}, "valence_edge": {"note": "It isn't well defined, since the dopant spreads its weight over levels that lie well apart.", "split_in_the_majority_spin_between": [{"shift_eV": 0.043, "weight_percent": 66}, {"shift_eV": 0.088, "weight_percent": 33}]}, "energies_looked_at_eV": [-1.0, 4.2]}}, "run_times": ["PBEsol relaxation of a doped cell in VASP, 6 runs (72 atoms): 1,283 to 2,275 s each on 16 vCPUs (AMD EPYC).", "r²SCAN+rVV10 relaxation of a doped cell in VASP, 3 runs (72 atoms): 1,335 to 9,803 s each on 32 vCPUs (AMD EPYC, Intel Xeon).", "r²SCAN+rVV10 relaxation of a doped cell in VASP (27 atoms): 379 s on 16 vCPUs (Intel Xeon).", "r²SCAN+rVV10 stress of the doped cell in VASP (27 atoms): 1,228 s on 16 vCPUs (AMD EPYC).", "r²SCAN+rVV10 stress of the undoped cell in VASP (27 atoms): 596 s on 16 vCPUs (Intel Xeon).", "r²SCAN bands of the doped cell in VASP (27 atoms): 570 s on 32 vCPUs (AMD EPYC).", "r²SCAN bands of the undoped cell in VASP (27 atoms): 226 s on 32 vCPUs (Intel Xeon).", "TASK bands of the doped cell in VASP (27 atoms): 567 s on 32 vCPUs (AMD EPYC).", "TASK bands of the undoped cell in VASP (27 atoms): 229 s on 32 vCPUs (AMD EPYC).", "LAK bands of the doped cell in VASP (27 atoms): 427 s on 32 vCPUs (AMD EPYC).", "LAK bands of the undoped cell in VASP (27 atoms): 255 s on 32 vCPUs (AMD EPYC).", "HSE06 bands of the doped cell in VASP (27 atoms): 1,246 s on 32 vCPUs (AMD EPYC).", "HSE06 bands of the undoped cell in VASP (27 atoms): 306 s on 32 vCPUs (Intel Xeon)."]}